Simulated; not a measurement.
{"material": "amorphous Ti₄₅Zn₃₁Ba₁₅Ta₉ oxide", "nominal_atomic_percent": {"Ba": 5.8, "O": 61.32, "Ta": 3.48, "Ti": 17.41, "Zn": 11.99}, "how_its_cells_were_made": "The learned potential PET-MAD-S 1.6 cooled 6 melts of about 100 atoms (starting temperature 3100 to 3700 K) at 69 to 81 K/ps, with its pressure corrected to DFT's, to 45% of their starting temperature, and then to 300 K in a few ps. VASP, in r²SCAN+rVV10 without spin, then relaxed each glass's atoms and volume at 0 K. Springs kept the hot anions from pairing. So fast a quench leaves more disorder than a real glass has, and the composition may really crystallise or unmix.", "cell": "Number 4 of 6. One cell's values scatter about the glass's.", "atoms_in_the_cell": {"Ba": 5, "O": 61, "Ta": 4, "Ti": 17, "Zn": 12}, "structure": {"method": "A learned potential's quench, last relaxed in r²SCAN+rVV10 by our DFT code.", "cubic_cell_side_angstrom": 10.796, "positions_angstrom": {"Ba": [[1.51, 7.27, 8.66], [0.75, 0.4, 0.4], [8.59, 8.13, 6.48], [1.71, 2.21, 3.94], [5.74, 2.52, 6.09]], "O": [[6.93, 1.24, 10.38], [8.62, 5.81, 7.76], [4.47, 0.62, 7.65], [0.39, 5.93, 2.5], [6.14, 6.78, 7.29], [0.11, 8.97, 7.21], [5.96, 6.52, 1.98], [6.87, 9.32, 0.63], [7.22, 1.12, 7.86], [9.93, 5.66, 5.11], [0.88, 8.69, 1.66], [9.7, 0.12, 5.41], [7.57, 7.54, 4.2], [1.36, 6.3, 6.3], [6.11, 4.21, 8.33], [10.67, 4.4, 8.56], [6.53, 4.97, 5.2], [8.26, 1.78, 1.93], [7.9, 9.67, 8.76], [5.45, 0.79, 1.94], [2.21, 7.86, 3.87], [8.91, 7.66, 1.49], [7.99, 5.01, 2.76], [10.01, 2.74, 3.74], [4.92, 6.8, 4.6], [5.15, 9.22, 9.16], [9.37, 2.35, 9.92], [2.61, 4.9, 10.17], [10.74, 0.14, 3.01], [0.34, 5.84, 10.79], [4.02, 8.54, 0.84], [3.61, 5.74, 7.46], [8.97, 10.6, 0.07], [10.03, 0.85, 7.99], [1.52, 2.18, 9.51], [10.52, 8.26, 4.13], [1.81, 4.87, 4.34], [3.13, 3.32, 7.66], [3.98, 4.3, 5.42], [2.73, 3.2, 1.64], [1.57, 10.39, 5.15], [5.1, 5.92, 9.95], [8.8, 3.31, 6.63], [7.4, 7.18, 9.97], [7.61, 1.51, 4.74], [3.54, 0.75, 10.54], [4.9, 9.11, 3.48], [1.9, 0.72, 7.37], [6.36, 9.62, 6.4], [4.35, 2.91, 9.71], [3.14, 5.95, 1.83], [5.73, 3.57, 1.02], [8.24, 4.68, 10.69], [2.59, 10.6, 2.63], [3.57, 8.98, 6.47], [4.07, 0.77, 4.81], [2.16, 9.46, 9.62], [0.79, 3.53, 6.35], [10.16, 8.21, 10.15], [0.18, 3.55, 1.03], [8.07, 10.31, 2.82]], "Ta": [[9.98, 4.08, 10.3], [1.84, 4.78, 1.12], [0.92, 6.55, 4.43], [9.04, 1.11, 3.61]], "Ti": [[2.35, 4.62, 6.28], [8.48, 0.8, 9.32], [9.82, 4.66, 6.76], [4.32, 10.72, 3.15], [6.08, 10.33, 7.97], [6.96, 5.88, 8.59], [3.73, 9.73, 10.29], [3.23, 10.65, 6.28], [0.28, 10.57, 6.66], [8.44, 8.81, 10.34], [1.09, 9.52, 3.47], [6.69, 6.13, 3.71], [7.18, 0.2, 1.26], [10.66, 7.39, 1.02], [4.05, 4.65, 8.98], [3.08, 1.77, 8.8], [5.07, 5.73, 6.02]], "Zn": [[7.69, 6.21, 1.02], [8.8, 8.61, 3.19], [3.78, 7.66, 2.6], [7.42, 3.43, 1.83], [0.44, 2.45, 7.94], [4.82, 5.26, 1.04], [9.76, 4.59, 3.43], [8.61, 1.4, 6.48], [5.12, 8.61, 5.34], [6.34, 3.01, 9.91], [5.59, 7.83, 10.68], [4.28, 2.18, 0.9]]}}, "density": {"method": "The volume that VASP's r²SCAN+rVV10 gave after the learned potential's quench.", "known_error": "It was 4% from the measured density (root mean square) in 45 oxide glasses and dense films.", "g_per_cm3": 5.26}, "thermal_conductivity": {"method": "Calculated by the harmonic theory of Allen and Feldman, in r²SCAN+rVV10 without spin, by our plane-wave PAW DFT code. That relaxed the cell's atoms again at its volume, to 0.003 eV/Å, and found its force constants by perturbation theory, at 500 eV and Γ. They were interpolated to 4×4×4 wavevectors, with the long-ranged forces of the Born charges. A mode's diffusivity sums its couplings to the others by the heat flux, and we gave that sum's delta function a Gaussian's standard deviation of 1.1 meV, which is four spacings of the lower half of the modes. The modes have Bose–Einstein statistics, and the structure is frozen at every temperature. Anharmonicity, the long free paths of sound waves, any electrons' heat and a film's interfaces are left out.", "known_error": "It usually reads low, and it failed its check on films. For about 55 bulk oxide glasses at room temperature, it gave a median 0.8 of the measured value, and 0.65 to 1.1 for eight in ten. About a quarter of those were measured as diffusivities, which we multiplied by our own heat capacities. For 19 oxide and nitride films the median was 0.8 too, but that range was 0.5 to 1.6, and it predicted the changes between one laboratory's films no better than assuming none. In–Zn and In–Ga–Zn oxides read 0.45 to 0.75, and no oxide of Hf or Zr could be checked. Other temperatures are nearly unchecked, and the cold values can be much lower still, as Si₃N₄'s was at 100 K.", "at_300_k_w_per_m_k": 0.799, "along_x_y_and_z_at_300_k_w_per_m_k": [0.83, 0.745, 0.822], "by_temperature_w_per_m_k": {"100 K": 0.396, "150 K": 0.552, "200 K": 0.664, "250 K": 0.743, "300 K": 0.799, "400 K": 0.868, "500 K": 0.907, "600 K": 0.93}}, "dielectric_response": {"method": "Perturbation theory in r²SCAN+rVV10 by our DFT code, on a shifted 2×2×2 mesh, with the ions' part from the harmonic modes at Γ. One soft mode can dominate that part in a cell.", "known_error": "These weren't themselves checked against measurements. In 356 oxide cells both constants were a median 2% above those of a method in VASP, whose static constant erred by about 25% against measured oxides. That one was 1.6 to 1.8 times too high for five of nine films with much La or Zr, and only 0.4 to 0.6 of the four highest measured constants, those of Nb₂O₅, SrTa₂O₆, LaLuO₃ and a bismuth borate.", "electronic_dielectric_constant": 4.46, "static_dielectric_constant": 20.9, "mean_born_charges_e": {"Ba": 2.92, "O": -2.36, "Ta": 5.9, "Ti": 4.61, "Zn": 2.3}}, "run_times": ["r²SCAN+rVV10 relaxation, perturbation theory with a field and Allen–Feldman sums in our DFT code (99 atoms): 533 s on 16 vCPUs (AMD EPYC)."]}